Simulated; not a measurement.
{"formula": "MnCo2", "space_group": "I4/mmm", "property": "Bader charges", "method": {"name": "r²SCAN, with Bader's analysis of the density", "program": "our DFT code", "known_error": "In our tests on over 100 crystals, our DFT code's and VASP's mean charges of an element differed by 0.01 e in the median, and by about 0.3 e at most, in perchlorates, where our DFT code's match a calculation with all the electrons."}, "notes": ["A Bader charge is not an oxidation state: in a salt it's usually smaller, and in an alloy it also counts how the atoms share the space.", "Our own script averages the atoms' charges, and gives any maximum of the density on a bond between two like atoms of a non-metal or metalloid to those atoms.", "Electrons between the atoms, as in an electride, count as an atom's unless the density has a maximum there.", "The remaining notes are on the crystal's structure and ground state.", "r²SCAN puts the magnetic metals Cr, Fe and Co too low in energy beside many of their compounds, so one that has been made can seem unstable, most of all where that element is among its competing phases.", "r²SCAN can give a metal moments that are too large, or that the real one lacks, and can choose the wrong order.", "r²SCAN's large moments on Mn made several metals' volumes over 5% too large in our tests."], "caution": "The crystal's structure or ground state is in some doubt; see the notes after the results.", "values": {"mean_charges_e": {"Mn": 0.45, "Co": -0.22}, "mean_basin_volumes_Å3": {"Mn": 11.1, "Co": 12.1}}, "structure": {"cell": {"a": 2.853, "c": 8.674}, "sites": [["Mn", "2a", 0, 0, 0], ["Co", "4e", 0, 0, 0.3243]], "relaxed_in": "r²SCAN", "starting_structure": "a calculated one from the Alexandria database"}, "ground_state": {"method": "r²SCAN", "program": "our DFT code", "energy_above_hull_meV_per_atom": 13, "magnetic_order": "ferromagnetic"}, "notes_on_the_results": {"notes": ["The remaining notes are on the crystal's structure and ground state.", "The crystal's relaxation moved far from the starting structure.", "The crystal's relaxation began in space group Immm with 3 atoms in the primitive cell, and ended within 0.03 Å of the higher symmetry of space group I4/mmm.", "The crystal lies 13 meV per atom above another structure of this formula, one from our own calculations in space group Cmmm."]}, "run_times": {"this_property": ["Our DFT code, r²SCAN single point with Bader charges (3 atoms, 6,561 k-points, spin-polarised): 64 s on 4 vCPUs (AMD EPYC)."]}}